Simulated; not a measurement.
{"series": "Guests put into the same voids of amorphous TiB₂, in which only the guest changes", "guest": "Zr", "host": "amorphous TiB₂", "what": "One extra Zr atom, put in turn into each cell's roomiest void and the roomiest that lies 4.5 Å or more from that, and the lowest way that was found out of the place in which it comes to rest. That can be the site of a host atom, which it has pushed away. These are single hops, often uphill or with neighbours moving too, and not a path across the film.", "method": "Plane-wave PAW DFT in our DFT code, in neutral cells at the host's own lattice, with a Gaussian smearing of 0.1 eV and no vibrational terms. r²SCAN relaxed the atoms to about 0.025 eV/Å, and ran climbing-image elastic bands to 0.06, at the one k-point (¼, ¼, ¼) and without the program's default test that a top has only one unstable direction. Its energies are single points with a search for lower electronic states, on a shifted 2×2×2 mesh, with a smooth cutoff centred on 510 eV, and are extrapolated to no smearing. PBEsol and RPBE have the same structures, scaled to the host's volume in that functional, with no relaxation or search of their own, so a very low barrier can come out negative. They start from r²SCAN's state, or for a foreign guest from V to Ni afresh, with a moment on it.", "search": "The learned potential PET-MAD-S 1.6 let the guest fall, up to six times, to any lower state that it found within 2 Å or behind a barrier under 0.3 eV. It then pulled it in up to 16 directions until it rested in a well 2 Å or more away, and relaxed up to six of those paths. r²SCAN ran up to four of the lowest. From r²SCAN's start, another learned potential then made bands to up to 32 points around the guest, and r²SCAN ran up to three of the lowest. Where r²SCAN met a lower start, both searches proposed again from there, for up to six rounds in all. r²SCAN's lowest band from the last start that moves the guest 1.8 Å or more is given, with any that ends in a well preferred.", "definitions": "The solution energy is the cell's with the guest, less the host's and that of an atom of the guest's element. Where the host relaxed to a lower state once the guest was taken out, that state is the reference (host_settled_by_eV). The barrier is the path's top over its start, and the top over the element is the sum of those two. Any settling of the glass along the path counts in its top and end. Where the guest's resting place includes the chief moves of a still lower state, which the same cell reached once a guest was taken out in another run, that one is the reference (host_settled_in_another_run_by_eV). An element's reference is its crystal, relaxed in each functional: hexagonal close-packed Zr. A rate is (kT/h) exp(−barrier/kT), with that prefactor assumed, for a guest that is already at the start. It ignores the hop back, and so is no rate of diffusion. Neighbours lie within 0.45 Å of the sum of the two covalent radii. Charges and volumes are Bader's, and are null where the program warned of unstable basins at or beside the guest, and for Be, whose charges proved erratic. Moments are Hirshfeld's, and in a host that is otherwise no magnet a small one on the cell alone may be an artefact. atoms_near lists those within 3.6 Å of the guest, by their x, y and z from it in Å. band is at the one k-point, and gives each image's distance of the guest from its start in Å, and its energy in eV. Of the other bands, an unfinished one was usually stopped as too high, so its top is no saddle, and one to no well ends under 0.05 eV below its top. band's_warnings are the program's own codes. estimated_change_at_a_relaxed_volume_eV comes from the pressures and the bulk modulus, and isn't included in any value.", "lab_check": "This missed its check. It rests on three loose measurements of Cu's activation energy, with a mark of 25% on average. The last probably includes the energy of solution, and our mean top over the element is 58% under it. We found no value that we could use for amorphous Ta–N, Ta–Si–N, Ti–Si–N, W–N or a carbide. In 32 scored cases in metallic glasses the same barrier was on average 53% off, and too low in all. So these single hops' barriers and rates shouldn't be taken for those of long-range diffusion. No solution energy was checked.", "known_errors": "Sites differ, so in nitrides and carbides a case's mean solution energy has a standard error of about 0.24 eV (34% of its typical size), and its mean barrier one of 0.23 eV (18%). In other hosts those are 0.16 eV (26%) and 0.18 eV (16%). A missed path leaves a barrier too high, and a missed site leaves a solution energy too high and usually its barrier too low. A settling of the glass that no run exposed counts as binding, and leaves a solution energy too low. The later rounds of the search lowered the first round's top by over 0.1 eV in 161 of 791 voids. In 5% of hops the motion across the top is chiefly the host's, so the barrier of the guest's own step may differ. In 15 cases, a search twice as hard from another seed moved 90 solution energies by a mean of 0.24 eV (31% of their mean size): 22 down and 14 up by over 0.1 eV, and at worst by 2.0. It moved 88 barriers by a mean of 0.29 eV (22% of their mean size): 22 down and 24 up by over 0.1 eV, and at worst by 2.5. It moved those 15 cases' mean barriers by a mean of 0.16 eV (12% of their mean size). Going from the one k-point to the mesh moved 1309 barriers of voids and vacancies by a mean of 0.05 eV (5% of their mean size), and a 3×3×3 mesh then moved 16 voids' barriers by a mean of 0.02 eV (1% of their mean size). VASP's r²SCAN, on the same structures, differed from 23 barriers by a mean of 0.005 eV (0.5% of their mean size). The test of a top's order left 13 voids' barriers unchanged, 12 of them in metallic glasses. Three more, in trial cells of nitrides, gave no comparison, as the repeat found a lower start. No larger cell was tried.", "the_host": {"cells": "3 periodic cells with no surface, chosen from four or five for a low energy and no strong Bragg peak, though so small a cell can be partly ordered or demixed. Learned potentials quenched them from the melt (NEP89, under 1 GPa, at about 100 and 500 K/ps). The learned PET-MAD-S 1.6 annealed each briefly and kept whichever of 450 or more local disturbances, swaps of unlike atoms among them, lowered it, and r²SCAN relaxed it to about zero stress. Such a glass can still settle further, and a deposited film can be more porous, less pure or crystalline.", "atoms_in_a_cell": {"B": 80, "Ti": 40}, "in_r²SCAN_without_spin": {"density_g_cm3": 4.17, "one_cell's_rough_bulk_modulus_GPa": 210, "states_at_the_Fermi_level_per_eV_and_atom": 0.28, "mean_Bader_charges_e": {"B": -0.72, "Ti": 1.43}}}, "over_the_voids": {"barrier_eV": {"count": 5, "mean": {"r²SCAN": 3.27, "PBEsol": 3.37, "RPBE": 3.12}, "r²SCAN's_range": [1.92, 4.59], "r²SCAN's_standard_error": 0.55, "methods'_agreement_beyond_0.05_eV": {"on_each_member's_sign": {"agree": 5, "disagree": 0}, "on_each_pair's_order": {"agree": 9, "disagree": 1}}}}, "voids": [{"cell": 1, "no_barrier": "The search confirmed no path to another well. That sets no bound on its barrier.", "doubts": ["Some of these results are doubtful; see the notes after them."], "solution_energy_eV": {"PBEsol": -5.26, "RPBE": -4.7}, "host_settled_by_eV": {"r²SCAN": 0.66}, "in_r²SCAN": {"start's_distance_from_the_void_Å": 0.9, "at_the_start": {"neighbours": {"B": {"count": 11, "shortest_Å": 2.41, "mean_Å": 2.52}, "Ti": {"count": 9, "shortest_Å": 2.93, "mean_Å": 3.18}}, "charge_e": 1.64, "volume_Å³": 11.9, "moment_μB": 0.0, "atoms_near": "B 2.40 -0.15 0.17; B -1.18 2.10 -0.09; B -1.73 -0.79 1.48; B 1.95 1.48 0.00; B -0.56 -2.19 -0.99; B -1.38 1.24 -1.64; B 0.44 -1.16 -2.17; B -1.98 -1.55 -0.15; B 0.01 0.50 -2.50; B 1.91 0.65 1.66; B -1.63 1.79 1.55; Ti 0.05 -0.16 2.93; Ti 1.71 -2.34 -0.67; Ti 0.54 2.61 -1.42; Ti -3.05 0.55 -0.05; Ti 2.35 0.26 -2.06; Ti -0.66 -2.87 1.46; Ti 0.61 2.82 1.72; Ti -1.94 -1.02 -2.55; Ti 2.48 -1.56 1.78"}, "host_atoms_displaced_over_1_Å_at_the_start": {"B": 4}, "rise_in_the_cell's_pressure_on_insertion_GPa": 1.44, "estimated_change_at_a_relaxed_volume_eV": {"solution_energy": -0.09}}, "notes_on_the_results": {"doubts": ["The host settled by 0.7 eV around this guest, so its cell is no longer quite the one that other guests met."]}}, {"cell": 1, "barrier_eV": {"r²SCAN": 2.5, "PBEsol": 2.8, "RPBE": 2.41}, "end_over_start_eV": {"r²SCAN": 1.8, "PBEsol": 2.15, "RPBE": 1.72}, "log10_of_the_hop's_rate_per_s": {"100 °C": {"r²SCAN": -20.8, "PBEsol": -24.9, "RPBE": -19.6, "spread": 5.3}, "400 °C": {"r²SCAN": -5.6, "PBEsol": -7.8, "RPBE": -4.9, "spread": 2.9}}, "in_r²SCAN": {"start's_distance_from_the_void_Å": 1.3, "at_the_start": {"neighbours": {"B": {"count": 9, "shortest_Å": 2.42, "mean_Å": 2.56}, "Ti": {"count": 7, "shortest_Å": 2.79, "mean_Å": 3.03}}, "charge_e": 1.48, "volume_Å³": 13.3, "moment_μB": 0.0, "atoms_near": "B -2.27 0.25 0.81; B -1.77 -1.60 0.49; B -1.27 1.32 1.71; B 1.96 -1.10 -1.13; B -0.18 -2.29 1.04; B 0.52 0.65 2.41; B 1.13 -2.28 -0.25; B 2.16 0.61 -1.33; Ti 0.71 2.46 -1.10; Ti -1.07 -0.94 2.54; Ti 0.17 -0.09 -2.94; B -1.12 1.49 -2.29; Ti 2.55 1.20 1.20; B -0.51 2.88 0.92; B -0.37 -3.04 -0.40; Ti 1.96 -1.73 1.67; Ti -2.85 -0.50 -1.22; B -1.69 -2.46 -1.35; Ti -2.24 2.36 -0.34; B 1.14 3.17 1.08"}, "host_atoms_displaced_over_1_Å_at_the_start": {"B": 10, "Ti": 1}, "estimated_change_at_a_relaxed_volume_eV": {"barrier": -0.3}, "at_the_top": {"neighbours": {"B": {"count": 7, "shortest_Å": 2.26, "mean_Å": 2.52}, "Ti": {"count": 8, "shortest_Å": 2.65, "mean_Å": 3.25}}, "charge_e": null, "moment_μB": 0.0}, "moving_most_across_the_top": "the guest", "at_the_end": {"neighbours": {"B": {"count": 9, "shortest_Å": 2.25, "mean_Å": 2.44}, "Ti": {"count": 7, "shortest_Å": 2.88, "mean_Å": 3.08}}, "charge_e": 1.48, "volume_Å³": 13.4, "moment_μB": 0.0}, "jump_Å": 2.07, "neighbours_left_behind": 9, "other_atoms_that_moved_over_1_Å": ["B 2.2", "B 1.1"], "band": [[0.0, 0.0], [0.1, 0.35], [0.2, 0.78], [0.1, 0.81], [0.1, 0.72], [0.2, 0.85], [0.5, 1.25], [1.0, 1.96], [1.4, 2.42], [1.9, 1.92], [2.1, 1.69]], "moved_with_spin": false, "rise_in_the_cell's_pressure_from_start_to_top_GPa": 2.17}}, {"cell": 2, "solution_energy_eV": {"r²SCAN": -0.51, "PBEsol": -0.88, "RPBE": -0.48}, "barrier_eV": {"r²SCAN": 4.54, "PBEsol": 4.43, "RPBE": 4.33}, "top_over_the_element_eV": {"r²SCAN": 4.02, "PBEsol": 3.55, "RPBE": 3.84}, "end_over_start_eV": {"r²SCAN": 4.05, "PBEsol": 4.21, "RPBE": 3.9}, "log10_of_the_hop's_rate_per_s": {"100 °C": {"r²SCAN": -48.4, "PBEsol": -46.9, "RPBE": -45.5, "spread": 2.9}, "400 °C": {"r²SCAN": -20.8, "PBEsol": -20.0, "RPBE": -19.2, "spread": 1.6}}, "in_r²SCAN": {"start's_distance_from_the_void_Å": 1.0, "at_the_start": {"neighbours": {"B": {"count": 13, "shortest_Å": 2.37, "mean_Å": 2.58}, "Ti": {"count": 6, "shortest_Å": 2.52, "mean_Å": 3.04}}, "charge_e": 1.36, "volume_Å³": 13.5, "moment_μB": 0.0, "cell's_moment_μB": 0.6}, "host_atoms_displaced_over_1_Å_at_the_start": {}, "rise_in_the_cell's_pressure_on_insertion_GPa": 2.69, "estimated_change_at_a_relaxed_volume_eV": {"solution_energy": -0.11, "barrier": -0.08}, "at_the_top": {"neighbours": {"B": {"count": 7, "shortest_Å": 2.25, "mean_Å": 2.51}, "Ti": {"count": 8, "shortest_Å": 2.41, "mean_Å": 2.97}}, "charge_e": 0.78, "volume_Å³": 14.9, "moment_μB": 0.0, "cell's_moment_μB": 0.3, "atoms_near": "B 1.65 1.25 0.88; B -0.04 1.89 1.29; B 0.50 -2.25 0.06; Ti -1.41 -1.47 -1.29; B 1.91 -0.37 1.53; Ti 2.43 -0.62 -0.64; B 0.68 -1.90 -1.70; Ti -0.92 -0.91 2.32; Ti -2.42 1.04 0.35; B -1.73 0.62 -1.93; Ti -0.47 2.42 -1.55; B -1.15 1.27 2.39; Ti 0.22 -0.21 -3.30; B -3.12 -1.26 0.04; B -0.18 -3.31 -1.12; B -0.82 3.32 0.80; Ti 1.14 0.99 3.18; B -3.23 -0.18 -1.45"}, "moving_most_across_the_top": "Ti, 2.7 Å from the guest", "at_the_end": {"neighbours": {"B": {"count": 7, "shortest_Å": 2.23, "mean_Å": 2.54}, "Ti": {"count": 9, "shortest_Å": 2.49, "mean_Å": 3.02}}, "charge_e": 1.03, "volume_Å³": 14.2, "moment_μB": 0.0}, "jump_Å": 4.29, "neighbours_left_behind": 16, "other_atoms_that_moved_over_1_Å": ["Ti 1.2"], "band": [[0.0, 0.0], [0.5, 0.18], [1.4, 0.23], [1.5, 0.23], [1.8, 1.07], [2.3, 2.7], [3.0, 4.05], [3.4, 4.13], [3.8, 4.48], [4.1, 4.23], [4.3, 4.07]], "other_bands'_tops_eV": ["5.01 (unfinished)", "5.86 (unfinished)"], "proposed_paths_that_gave_no_band": 1, "moved_with_spin": false, "rise_in_the_cell's_pressure_from_start_to_top_GPa": 0.77}}, {"cell": 2, "solution_energy_eV": {"r²SCAN": -0.51, "PBEsol": -1.24, "RPBE": -0.46}, "barrier_eV": {"r²SCAN": 1.92, "PBEsol": 2.01, "RPBE": 1.88}, "top_over_the_element_eV": {"r²SCAN": 1.41, "PBEsol": 0.77, "RPBE": 1.42}, "end_over_start_eV": {"r²SCAN": 1.08, "PBEsol": 1.58, "RPBE": 1.09}, "log10_of_the_hop's_rate_per_s": {"100 °C": {"r²SCAN": -13.1, "PBEsol": -14.2, "RPBE": -12.4, "spread": 1.8}, "400 °C": {"r²SCAN": -1.2, "PBEsol": -1.9, "RPBE": -0.9, "spread": 1.0}}, "in_r²SCAN": {"start's_distance_from_the_void_Å": 0.7, "at_the_start": {"neighbours": {"B": {"count": 12, "shortest_Å": 2.37, "mean_Å": 2.59}, "Ti": {"count": 6, "shortest_Å": 2.69, "mean_Å": 3.08}}, "charge_e": 1.51, "volume_Å³": 12.4, "moment_μB": 0.0, "atoms_near": "B 1.04 0.07 -2.13; B -0.24 2.10 1.09; B 2.38 -0.19 0.42; B 2.09 0.80 -0.94; B -0.93 -2.18 0.91; B 0.21 1.02 2.34; B 0.67 -1.75 -1.80; B 1.52 -0.20 2.17; B -1.48 1.59 -1.57; B -0.57 -2.48 -0.84; Ti 1.37 -2.18 0.77; Ti -2.42 0.37 1.31; B -1.42 2.46 -0.13; B -2.24 -1.77 -0.34; Ti -1.71 -0.58 -2.48; Ti 0.74 2.68 -1.37; Ti 2.05 2.09 1.22; B -3.35 -0.50 -0.52; B -3.26 1.22 -0.81"}, "host_atoms_displaced_over_1_Å_at_the_start": {"B": 6, "Ti": 1}, "rise_in_the_cell's_pressure_on_insertion_GPa": 0.22, "estimated_change_at_a_relaxed_volume_eV": {"solution_energy": 0.0, "barrier": -0.01}, "at_the_top": {"neighbours": {"B": {"count": 7, "shortest_Å": 2.25, "mean_Å": 2.52}, "Ti": {"count": 5, "shortest_Å": 2.54, "mean_Å": 3.06}}, "charge_e": 1.33, "volume_Å³": 14.4, "moment_μB": 0.0}, "moving_most_across_the_top": "the guest", "at_the_end": {"neighbours": {"B": {"count": 11, "shortest_Å": 2.29, "mean_Å": 2.6}, "Ti": {"count": 6, "shortest_Å": 2.71, "mean_Å": 3.08}}, "charge_e": 1.48, "volume_Å³": 12.9, "moment_μB": 0.0}, "jump_Å": 2.66, "neighbours_left_behind": 12, "other_atoms_that_moved_over_1_Å": ["B 2.2"], "band": [[0.0, 0.0], [0.1, 0.11], [0.1, -0.01], [0.2, 0.32], [0.9, 1.52], [1.5, 2.08], [2.1, 1.69], [2.3, 1.32], [2.5, 1.05], [2.5, 1.34], [2.7, 1.25]], "band's_warnings": ["neb_end_point"], "other_bands'_tops_eV": ["2.08", "4.25 (unfinished)"], "moved_with_spin": false, "rise_in_the_cell's_pressure_from_start_to_top_GPa": 0.7}}, {"cell": 3, "solution_energy_eV": {"r²SCAN": 1.66, "PBEsol": 1.67, "RPBE": 1.63}, "barrier_eV": {"PBEsol": 2.72, "RPBE": 2.62}, "top_over_the_element_eV": {"PBEsol": 4.4, "RPBE": 4.26}, "end_over_start_eV": {"PBEsol": -2.02, "RPBE": -1.86}, "log10_of_the_hop's_rate_per_s": {"100 °C": {"r²SCAN": -25.1, "PBEsol": -23.9, "RPBE": -22.5, "spread": 2.6}, "400 °C": {"r²SCAN": -7.9, "PBEsol": -7.3, "RPBE": -6.5, "spread": 1.4}}, "in_r²SCAN": {"start's_distance_from_the_void_Å": 3.4, "at_the_start": {"neighbours": {"B": {"count": 10, "shortest_Å": 2.3, "mean_Å": 2.55}, "Ti": {"count": 7, "shortest_Å": 2.49, "mean_Å": 3.01}}, "charge_e": 1.34, "volume_Å³": 13.0, "moment_μB": 0.0, "atoms_near": "B 1.86 1.00 -0.90; B -0.67 2.19 0.51; B 2.39 -0.52 0.01; B 0.46 0.09 2.40; Ti -1.73 -1.05 -1.44; B 0.11 -2.41 -0.61; B -0.62 1.32 2.08; B 2.05 -0.01 1.59; B -1.04 -2.48 0.58; B -2.01 1.51 1.20; B 0.11 -1.81 -2.16; Ti 1.42 2.16 1.30; Ti 0.99 -2.04 1.81; Ti -1.79 -0.91 2.13; Ti 0.47 1.69 -2.64; Ti 2.21 -0.64 -2.26; B -1.73 0.78 -2.79; Ti -2.52 2.24 -0.89; B -2.75 -2.12 0.29; B 2.14 2.59 -0.99"}, "host_atoms_displaced_over_1_Å_at_the_start": {"Ti": 1}, "rise_in_the_cell's_pressure_on_insertion_GPa": 4.54, "estimated_change_at_a_relaxed_volume_eV": {"solution_energy": -0.34, "barrier": -0.09}, "at_the_top": {"neighbours": {"B": {"count": 8, "shortest_Å": 2.27, "mean_Å": 2.53}, "Ti": {"count": 5, "shortest_Å": 2.6, "mean_Å": 2.85}}, "charge_e": 1.3, "volume_Å³": 13.6, "moment_μB": 0.0, "atoms_near": "B -1.28 1.11 1.51; B 2.23 -0.37 -0.51; B -1.88 -0.54 1.32; B -0.15 2.31 0.97; B -0.55 -0.11 2.48; Ti 0.61 0.31 -2.51; Ti -1.42 -2.14 -0.43; B 2.29 1.21 -0.39; Ti 1.66 0.76 2.00; B -1.56 -0.50 -2.26; B -1.43 1.22 -2.09; Ti -2.68 0.92 -0.26; B 1.67 2.59 0.52; B 2.51 -1.81 0.55; B 0.67 -1.21 2.87; B -0.27 2.37 -2.41; B 2.30 -1.33 2.15; B -2.98 -0.98 -1.51; B -1.19 3.30 -0.10; Ti 2.27 -2.08 -1.69; B 0.06 -3.15 -1.71"}, "moving_most_across_the_top": "the guest", "at_the_end": {"neighbours": {"B": {"count": 11, "shortest_Å": 2.34, "mean_Å": 2.56}, "Ti": {"count": 8, "shortest_Å": 2.87, "mean_Å": 3.14}}, "charge_e": 1.6, "volume_Å³": 12.4, "moment_μB": 0.0}, "jump_Å": 3.25, "neighbours_left_behind": 11, "other_atoms_that_moved_over_1_Å": ["B 1.9", "B 1.4", "B 1.3", "Ti 1.3"], "band": [[0.0, 0.0], [0.2, 0.44], [0.6, 1.06], [1.5, 2.72], [2.5, 1.44], [2.9, 1.16], [3.0, 0.58], [3.2, -1.61], [3.3, -1.92], [3.3, -1.94], [3.2, -2.03]], "other_bands'_tops_eV": ["2.99 (unfinished)", "3.72 (unfinished)", "3.99 (unfinished)", "4.06 (unfinished)", "3.18 (unfinished)"], "moved_with_spin": false, "rise_in_the_cell's_pressure_from_start_to_top_GPa": 0.54}}, {"cell": 3, "took_the_site_of_a_host_atom": "B", "solution_energy_eV": {"r²SCAN": -1.89, "PBEsol": -2.03, "RPBE": -1.76}, "barrier_eV": {"r²SCAN": 4.59, "PBEsol": 4.9, "RPBE": 4.39}, "top_over_the_element_eV": {"r²SCAN": 2.7, "PBEsol": 2.87, "RPBE": 2.63}, "end_over_start_eV": {"r²SCAN": 3.83, "PBEsol": 4.02, "RPBE": 3.65}, "log10_of_the_hop's_rate_per_s": {"100 °C": {"r²SCAN": -49.1, "PBEsol": -53.2, "RPBE": -46.4, "spread": 6.8}, "400 °C": {"r²SCAN": -21.2, "PBEsol": -23.5, "RPBE": -19.7, "spread": 3.8}}, "in_r²SCAN": {"start's_distance_from_the_void_Å": 0.9, "at_the_start": {"neighbours": {"B": {"count": 12, "shortest_Å": 2.38, "mean_Å": 2.6}, "Ti": {"count": 8, "shortest_Å": 2.91, "mean_Å": 3.14}}, "charge_e": 1.65, "volume_Å³": 12.3, "moment_μB": 0.0, "atoms_near": "B -0.99 2.17 -0.06; B 2.16 1.00 0.44; B -1.25 -0.34 -2.15; B 0.02 0.72 -2.43; B 2.46 -0.54 -0.43; B -1.19 -1.76 -1.44; B 1.23 1.18 1.93; B 0.06 2.15 -1.46; B -1.45 -1.50 1.67; B -0.24 2.15 1.77; B 1.82 -2.10 -0.32; B -2.50 1.36 0.03; Ti -2.73 -0.99 -0.08; Ti 0.82 -1.45 -2.42; Ti 2.03 -1.00 1.91; B -0.05 -1.86 2.41; Ti -0.52 0.31 3.01; Ti -0.34 -3.20 0.05; Ti 2.25 1.29 -1.98; Ti 1.01 3.10 0.37; B -2.58 -0.37 2.26; Ti -2.17 1.61 -2.25"}, "host_atoms_displaced_over_1_Å_at_the_start": {"B": 3}, "rise_in_the_cell's_pressure_on_insertion_GPa": 3.44, "estimated_change_at_a_relaxed_volume_eV": {"solution_energy": -0.2, "barrier": -0.48}, "at_the_top": {"neighbours": {"B": {"count": 6, "shortest_Å": 2.34, "mean_Å": 2.54}, "Ti": {"count": 8, "shortest_Å": 2.54, "mean_Å": 3.2}}, "charge_e": null, "moment_μB": 0.2, "cell's_moment_μB": 0.6, "atoms_near": "B 1.82 -0.12 -1.47; B -1.95 0.02 1.45; B -0.59 -0.22 2.36; B -1.73 -0.32 -1.78; Ti 1.66 0.66 1.81; B 2.27 1.19 -0.69; Ti -1.58 -2.16 -0.63; B 0.57 -1.37 2.46; Ti 0.16 0.10 -2.98; B -1.65 1.20 -2.26; B 2.11 -1.48 1.67; B 1.75 2.55 0.17; Ti -3.06 0.73 -0.36; B 2.21 -2.30 0.27; B 0.72 2.74 1.61; Ti -1.06 1.89 2.60; B -1.22 -1.56 -2.85; Ti 1.93 -2.15 -2.06; Ti 3.51 -0.55 0.01"}, "moving_most_across_the_top": "the guest", "at_the_end": {"neighbours": {"B": {"count": 8, "shortest_Å": 2.34, "mean_Å": 2.55}, "Ti": {"count": 8, "shortest_Å": 2.47, "mean_Å": 3.08}}, "charge_e": null, "moment_μB": 0.0}, "jump_Å": 2.71, "neighbours_left_behind": 13, "other_atoms_that_moved_over_1_Å": ["Ti 1.1"], "band": [[0.0, 0.0], [0.1, 0.11], [0.1, 0.43], [0.3, 1.21], [0.6, 2.27], [1.1, 3.94], [1.7, 4.57], [2.2, 4.17], [2.5, 3.94], [2.6, 3.93], [2.7, 3.85]], "other_bands'_tops_eV": ["4.64", "7.12 (unfinished)"], "moved_with_spin": false, "rise_in_the_cell's_pressure_from_start_to_top_GPa": 2.94}}], "run_times": ["a search for paths on the learned potential PET-MAD-S 1.6 (121 atoms): 3,732 s on 16 vCPUs (Intel Xeon).", "r²SCAN relaxations and elastic bands in our DFT code, for a guest in a void, 16 runs (121 atoms): 10 to 83 s each on one H100.", "searches for saddles and their ends with a learned potential, and not DFT, 9 runs (121 atoms): 49 to 104 s each on one shared H100.", "a search for paths on the learned potential PET-MAD-S 1.6, 4 runs (121 atoms): 539 to 2,862 s each on 4 vCPUs (AMD EPYC).", "searches for lower electronic states, and single points in r²SCAN, PBEsol and RPBE, in our DFT code, 9 runs (120 to 121 atoms): 21 to 79 s each on one H100.", "r²SCAN relaxation of an element's crystal in our DFT code (2 atoms): 12 s on 8 vCPUs (AMD EPYC).", "PBEsol relaxation of an element's crystal in our DFT code (2 atoms): 8 s on 8 vCPUs (AMD EPYC).", "RPBE relaxation of an element's crystal in our DFT code (2 atoms): 9 s on 8 vCPUs (AMD EPYC).", "searches for lower electronic states, and single points in r²SCAN, PBEsol and RPBE, in our DFT code, 2 runs (120 atoms): 23 to 28 s each on one H200."]}